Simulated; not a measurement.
{"formula": "K2MgNp2S6", "space_group": "C2/m", "property": "altermagnetism and spin splitting", "method": {"name": "r²SCAN+rVV10", "program": "dft", "known_error": "Its classing of a given order agreed with a second analysis for all 137 antiferromagnets in our tests, so it is as sure as the calculated order and structure."}, "notes": ["These values belong to the calculated collinear order, which may well not be the real one, and another order would have others.", "In the calculated order, spins are opposed in all of the Np–Np pairs at 3.93 Å and in none at 3.95 Å. The real crystal's pattern can be another.", "The values leave out spin–orbit coupling.", "The remaining notes are on the crystal's structure and ground state.", "A partly filled 5f shell has several states in r²SCAN, and a calculation can end in one that is up to 0.1 eV per atom above the lowest, with another gap and another ranking of the magnetic orders.", "The moments on neptunium are the spins alone, without the orbital moment, which opposes the spin and is usually as large or larger. The real moments on neptunium, and their order, may be quite different, or they may vanish.", "r²SCAN puts the filled 5f levels of neptunium too high and the empty ones too low, so the real gap may be much wider than r²SCAN's.", "With spin–orbit coupling a gap in r²SCAN+rVV10 is usually too narrow, so it needn't be nearer the real one than the gap without.", "r²SCAN+rVV10 can choose the wrong magnetic order, or give one to a crystal that really has none."], "values": {"is_altermagnet": false, "largest_spin_moment_within_a_sphere_μB": 2.93}, "structure": {"cell": {"a": 6.825, "b": 11.831, "c": 7.709, "beta": 106.79}, "sites": [["K", "4g", 0, 0.1643, 0], ["Mg", "2c", 0, 0, 0.5], ["Np", "4h", 0, 0.334, 0.5], ["S", "4i", 0.2623, 0, 0.3065], ["S", "8j", 0.23, 0.1673, 0.6963]], "relaxed_in": "r²SCAN+rVV10", "starting_structure": "a calculated one from the Alexandria database"}, "ground_state": {"method": "r²SCAN+rVV10", "program": "dft", "energy_above_hull_meV_per_atom": 30, "magnetic_order": "antiferromagnetic"}, "notes_on_the_results": {"notes": ["It isn't an altermagnet, since a translation takes one spin's atoms to the other's, which makes the two spins' bands the same at every k-point. None of the orders that were searched is one."]}}